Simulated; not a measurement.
{"formula": "ZrRhSb", "space_group": "F-43m", "property": "self-trapping of a carrier as a small polaron", "of": {"carrier": "electron"}, "method": {"name": "r²SCAN supercell at one k-point, searched from several distortions in PBEsol, with the carrier's self-interaction avoided by taking its energy from an orbital of the distorted, neutral cell and its forces from a run with a twentieth of it", "program": "VASP 6.6.1, with our DFT code for the permittivities", "known_error": "In 34 cases in oxides and halides, of which only three were free holes, it agreed with measurement on whether a carrier traps itself."}, "notes": ["A starting distortion around a single atom was calculated for Rh and Zr, and for no other element.", "The values leave out spin–orbit coupling.", "The remaining notes are on the crystal's structure and ground state.", "The gap in r²SCAN is typically 20 to 30% too narrow, by our tests."], "values": {"trapping_energy_eV": 0.0}, "structure": {"cell": {"a": 6.296}, "sites": [["Zr", "4a", 0, 0, 0], ["Rh", "4c", 0.25, 0.25, 0.25], ["Sb", "4b", 0.5, 0.5, 0.5]], "relaxed_in": "r²SCAN", "starting_structure": "a calculated one from the Materials Project"}, "ground_state": {"method": "r²SCAN", "program": "our DFT code", "energy_above_hull_meV_per_atom": 0, "magnetic_order": "none"}, "notes_on_the_results": {"notes": ["The supercell has 48 atoms, and its images lie 10.9 Å apart. In that cell, at one mean-value k-point, away from Γ, VASP relaxed two starting distortions with PBEsol, in which none bound the electron, and then the likeliest of them with r²SCAN. In r²SCAN, at that k-point, the undistorted cell's lowest empty orbital is 65% on Rh, 29% on Zr and 6% on Sb, counting only what lies within spheres about the atoms, which would miss much of it if it is s-like.", "No self-trapped electron was found. From the likeliest starting structure it spread too far to count as localised in both functionals, even when the forces that it exerts on the atoms were artificially increased. So the trapping energy is given as 0. A large polaron, wider than the cell, isn't ruled out."]}, "run_times": {"this_property": ["Our DFT code, r²SCAN single point (3 atoms, 5×5×5 k-mesh): 5 s on 4 vCPUs (Intel Xeon).", "Our DFT code, r²SCAN DFPT Γ-point phonons, permittivity and Born charges with their ground state (3 atoms, 6×6×6 k-mesh, further k-points of its own for the field's response): 19 s on 4 vCPUs (AMD EPYC)."]}}